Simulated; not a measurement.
{"formula": "Ca4Sb2O", "space_group": "I4/mmm", "property": "surface energy and band edges", "of": {"face": "(1 0 1)", "terminations": ["CaO, with Ca at 0.74 Å beneath it as cut", "Ca, with Sb at 0.88 Å beneath it as cut"]}, "method": {"name": "r²SCAN+rVV10 on a slab, with HSE06 for the band edges that are marked so", "program": "dft", "known_error": "In our tests on ten faces, ionisation energies were on average 0.4 eV off in HSE06 and 0.8 in r²SCAN, and up to 1.1 and 1.7 too low (MgO), and seven faces' affinities 0.3 and 0.4 eV off on average, and up to 0.9 and 1.2; the surface energy is untested."}, "notes": ["The cut breaks 15.2 Ca–Sb (3.25 to 3.33 Å) and 5.1 Ca–O (2.33 to 2.68 Å) bonds per nm², for the two new faces together.", "The slab's two sides differ, so its energy and stress are their means, and any pair of numbers is in the order of the terminations.", "The slab is bare and stoichiometric. A learned potential (PET-OMat) chose its cut and starting positions, from which r²SCAN+rVV10 relaxed it, with its middle held. A reconstruction may have been missed.", "The remaining notes are on the crystal's structure and ground state.", "The gap in r²SCAN+rVV10 is typically 20 to 30% too narrow, by our tests.", "With spin–orbit coupling a gap in r²SCAN+rVV10 is usually too narrow, so it needn't be nearer the real one than the gap without."], "structure": {"cell": {"a": 4.668, "c": 16.212}, "sites": [["Ca", "4c", 0, 0.5, 0], ["Ca", "4e", 0, 0, 0.1651], ["Sb", "4e", 0, 0, 0.3607], ["O", "2a", 0, 0, 0]], "relaxed_in": "r²SCAN+rVV10", "starting_structure": "a measured one from the Crystallography Open Database", "slab": {"atoms": 35, "thickness_A": 22.4, "surface_cell": {"a": 4.67, "b": 8.75, "gamma": 105.5}}}, "values": {"mean_surface_energy_J_per_m2": 0.94, "ionisation_energy_eV": [2.56, 3.25], "electron_affinity_eV": [1.33, 2.02], "ionisation_energy_hse06_eV": [2.63, 3.35], "electron_affinity_hse06_eV": [1.09, 1.81], "mean_tensile_surface_stress_averaged_over_directions_N_per_m": 0.0, "outer_atoms_move_out_from_slab_middle_A": [{"Ca": -0.03, "O": -0.2}, {"Ca": -0.52}]}, "ground_state": {"method": "r²SCAN+rVV10", "program": "dft", "energy_above_hull_meV_per_atom": 0, "magnetic_order": "none"}, "notes_on_the_results": {"notes": ["The values leave out spin–orbit coupling, which takes the crystal's gap from 1.23 to 1.05 eV, and can move both band edges.", "Another cut of this face gives 0.95 J/m²."]}, "run_times": {"this_property": ["The learned potential PET-OMat, first guess at the structure, which DFT may not use (7 atoms): 10 s on 4 vCPUs (AMD EPYC).", "The learned potential PET-OMat, screening and relaxations of candidate slabs, 3 runs (at most 128 atoms): from 44 s (1 face) to 3.2 min (14 faces) on 16 vCPUs (AMD EPYC), summing to 4.8 min.", "r²SCAN+rVV10 relaxation in a fixed cell (14 atoms, 16 k-points, cell with vacuum, 5 steps): 19 s on 4 vCPUs (AMD EPYC).", "r²SCAN+rVV10 relaxation in a fixed cell, 7 runs (cell with vacuum): from 14 s (21 atoms, 16 k-points, 4 steps) to 50 s (35 atoms, 8 k-points, 5 steps) on 16 vCPUs (AMD EPYC), summing to 3.8 min.", "r²SCAN+rVV10 single point, 9 runs: from 8 s (7 atoms, 75 k-points) to 35 s (28 atoms, 4 k-points, cell with vacuum) on 4 vCPUs (AMD EPYC), summing to 2.7 min.", "r²SCAN+rVV10 single point, 8 runs (cell with vacuum): from 13 s (42 atoms, 3 k-points) to 55 s (35 atoms, 15 k-points) on 16 vCPUs (AMD EPYC), summing to 4.3 min.", "r²SCAN+rVV10 single point with band energies, 4 runs (cell with vacuum): from 15 s (21 atoms, 25 k-points, bands at 17 k-points) to 1.9 min (70 atoms, 10 k-points, bands at 18 k-points) on 16 vCPUs (AMD EPYC), summing to 4.6 min.", "r²SCAN+rVV10 single point with band energies, 2 runs (7 atoms, bands at 1 k-point): 6 s (75 k-points) and 7 s (147 k-points) on 4 vCPUs (AMD EPYC).", "HSE06 single point with band energies (7 atoms, 147 k-points, bands at 2 k-points): 15 s on 16 vCPUs (AMD EPYC).", "HSE06 single point, 4 runs (cell with vacuum): from 37 s (14 atoms, 9 k-points) to 27 min (42 atoms, 3 k-points) on 16 vCPUs (AMD EPYC), summing to 41 min.", "Together these used 16 vCPU-hours.", "These runs were for 4 cuts of its faces together."]}}